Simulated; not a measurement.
{"formula": "TaIr2", "space_group": "I4_1/amd", "property": "relaxed structure and formation energy", "method": {"name": "r²SCAN", "program": "dft", "known_error": "On alloys and other crystals with few anions or none in our tests, it missed measured formation enthalpies by 0.05 eV per atom and volumes by 1.5% on average. Its competing phases and elements may have used any of our builds. Put on one zero, their energies agreed within 0.13 meV per atom in nine of ten, but about one magnetic run in fifty ended in another state."}, "notes": ["A learned potential took the relaxation's first steps, and DFT finished it. No distortion of lower symmetry was looked for, except any that an order of spins or orbitals brings, so the crystal may be unstable against one.", "The values with spin–orbit coupling rest on a further run, with no atom moved. All the others leave it out.", "The hull is built from a list of measured and predicted phases of these elements, in the same method. Most of those were relaxed by a learned potential and then loosely by DFT, which in a few left the potential's cell as it was.", "In our tests the cohesive energies of 22 transition metals missed by 0.4 eV per atom on average, and a compound carries its elements' errors in proportion.", "The states at the Fermi level are averaged over about 0.1 eV.", "A label such as Ir1 counts that element's sites, in the structure's order.", "The formation energy is relative to bcc Ta and fcc Ir."], "values": {"formation_energy_eV_per_atom": -0.723, "energy_above_hull_meV_per_atom": 0, "cohesive_energy_eV_per_atom": 8.12, "band_gap_eV": 0.0, "states_at_fermi_level_per_eV_per_atom": 0.38, "unenhanced_sommerfeld_coefficient_mJ_per_K2_per_mol_of_atoms": 0.91, "density_g_per_cm3": 20.57, "volume_Å3_per_atom": 15.21, "magnetic_order": "none", "formation_energy_with_spin_orbit_eV_per_atom": -0.726, "band_gap_with_spin_orbit_eV": 0.0, "states_at_fermi_level_with_spin_orbit_per_eV_per_atom": 0.38, "dimensions_of_bonding": 3, "is_polar": false, "nearest_neighbours_Å": {"Ta–Ir": 2.7}, "neighbours": {"Ta": "10 Ir at 2.70 to 2.90 Å and 2 Ta at 2.98 Å [cuboctahedron]", "Ir1": "4 Ta (2 at 2.70 and 2 at 2.71 Å) and 8 Ir (4 at 2.75, 2 at 2.78 and 2 at 2.79 Å) [cuboctahedron]", "Ir2": "6 Ta (4 at 2.75 and 2 at 2.90 Å) and 6 Ir (2 at 2.78, 2 at 2.79 and 2 at 2.81 Å) [cuboctahedron]"}, "lowest_mixture_of_other_formulas": [{"formula": "TaIr3", "space_group": "Pm-3m", "share_of_atoms": 0.667, "formation_energy_eV_per_atom": -0.751, "structure_is_from": "the Materials Project"}, {"formula": "TaIr", "space_group": "Cmcm", "share_of_atoms": 0.333, "formation_energy_eV_per_atom": -0.652, "structure_is_by_analogy": true}], "energy_above_that_mixture_meV_per_atom": -5}, "structure": {"origin_choice": 2, "cell": {"a": 3.892, "c": 24.101}, "sites": [["Ta", "8e", 0, 0.25, 0.2968], ["Ir", "8e", 0, 0.25, 0.1253], ["Ir", "8e", 0, 0.25, 0.7921]], "relaxed_in": "r²SCAN", "before_relaxation": {"source": "a calculated one from the Alexandria database", "space_group": "I4_1/amd", "origin_choice": 2, "cell": {"a": 3.919, "c": 24.243}, "sites": [["Ta", "8e", 0, 0.25, 0.2968], ["Ir", "8e", 0, 0.25, 0.1254], ["Ir", "8e", 0, 0.25, 0.7921]]}}, "notes_on_the_results": {"notes": ["The TaIr in the mixture lies 11 meV per atom below a measured form, which is in space group Pmma (COD 1523600).", "Another structure of this formula, one from OQMD in space group Cmmm, is level with the crystal, and has nearly the same volume.", "The relaxed crystal is itself among the listed phases, one from our own calculations.", "No lower state came from starting with parallel spins."]}, "run_times": {"relaxation_and_ground_state": ["The learned potential PET-MAD, first guess at the structure, which DFT may not use (12 atoms): 19 s on 4 vCPUs (Intel Xeon).", "r²SCAN single point, 5 runs (12 atoms): from 12 s (49 k-points, spin-polarised) to 24 s (484 k-points) on 4 vCPUs (Intel Xeon), summing to 91 s.", "r²SCAN relaxation (12 atoms, 200 k-points, 5 steps): 11 s on 16 vCPUs (Intel Xeon).", "r²SCAN single point with band energies (12 atoms, 256 k-points, bands at 119 k-points): 14 s on 16 vCPUs (Intel Xeon).", "r²SCAN single point with density of states (12 atoms, 144 k-points, 1,152-point k-mesh for the density of states): 12 s on 16 vCPUs (Intel Xeon).", "r²SCAN+SOC single point with density of states (12 atoms, 144 k-points, 1,152-point k-mesh for the density of states): 51 s on 16 vCPUs (Intel Xeon).", "Together these used 31 vCPU-minutes."]}}